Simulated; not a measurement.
{"formula": "CrZn15", "space_group": "P-6m2", "property": "orbital make-up of the electronic states", "method": {"name": "r²SCAN, with Löwdin's projections of the states", "program": "our DFT code", "known_error": "In our tests on 61 crystals, our DFT code and VASP agreed within 0.05 eV on a centre and 1 point on a share nine times in ten, but another choice of orbitals often changes a share by 10 to 60% of itself, and typically moves a centre by 0.1 eV, or by 0.3 for an early metal's d and 0.7 for a metal's p."}, "notes": ["Our DFT code projects the states on free atoms' orbitals, made orthogonal by Löwdin's method, and our own script averages over energy, so counts and shares are approximate.", "A shell's centre is the mean energy of the middle 80% of its filled states, over all its element's atoms, and its marks are the means around their 10% and 90% points. Its count includes its share of the bonds, so a formally empty shell has one too.", "In our tests against measurement (in arXiv:1505.05245 and arXiv:2007.11150), r²SCAN put the d states of Zn and Cd 1.6 to 3.2 eV too high.", "Energies are from the Fermi level, and states are counted down to −17 eV. A shell may have gaps between its marks, so its centre is a mean and needn't be a level. Weight in a distant band can pull a mark far out, and the centre too.", "Densities of states are of both spins, and are converged to about 5%, except beside narrow peaks and in dips. Those at the Fermi level are averaged over about 0.1 eV, so beside a steep edge they take in its tail.", "The remaining notes are on the crystal's structure and ground state.", "r²SCAN puts the magnetic metals Cr, Fe and Co too low in energy beside many of their compounds, so one that has been made can seem unstable, most of all where that element is among its competing phases.", "r²SCAN can give a metal moments that are too large, or that the real one lacks, and can choose the wrong order."], "caution": "Some of these results are doubtful; see the notes after them.", "values": {"filled_shells": {"Cr 3d": {"electrons_per_atom": 5.4, "centre_eV": -2.11, "lower_mark_eV": -4.6, "upper_mark_eV": -0.8}, "Zn 3d": {"electrons_per_atom": 10.0, "centre_eV": -8.07, "lower_mark_eV": -8.8, "upper_mark_eV": -7.5}}, "states_at_the_fermi_level_per_eV_per_atom": 0.22, "mean_states_per_eV_per_atom_in_ranges_from_the_fermi_level": {"−1.5 to 0 eV": 0.27, "−0.3 to 0 eV": 0.23, "0 to 0.3 eV": 0.23, "0 to 1.5 eV": 0.29}, "shares_at_the_fermi_level_percent": {"Cr 3d": 15, "Zn 3d": 3, "the rest": 82}, "states_at_the_fermi_level_per_eV_per_atom_of_its_element": {"Cr 3d": 0.54, "Zn 3d": 0.006}}, "structure": {"cell": {"a": 5.483, "c": 8.68}, "sites": [["Cr", "1a", 0, 0, 0], ["Zn", "1b", 0, 0, 0.5], ["Zn", "2h", "1/3", "2/3", 0.2499], ["Zn", "3j", 0.5015, 0.4985, 0], ["Zn", "3k", 0.4997, 0.5003, 0.5], ["Zn", "6n", 0.834, 0.166, 0.2516]], "relaxed_in": "r²SCAN", "starting_structure": "a calculated one from the Alexandria database"}, "ground_state": {"method": "r²SCAN", "program": "our DFT code", "energy_above_hull_meV_per_atom": 22, "magnetic_order": "antiferromagnetic"}, "notes_on_the_results": {"notes": ["Within 1.5 eV of the Fermi level the density of states, per eV and atom and averaged over about 0.1 eV, is highest (0.32) at +1.10 eV. Within 1.5 eV of the Fermi level it is lowest (0.21) at +0.05 eV.", "The rest of the states lies in shells that aren't named, such as most elements' outer s, or in no orbital, as between the atoms. At the Fermi level it is so large that the named shells are a poor description. Most metals' empty p shells aren't projected on, so their neighbours' counts and shares take in part of that weight.", "The remaining notes are on the crystal's structure and ground state.", "A non-collinear magnetic order, of which none was calculated, is likely to be lower."]}, "run_times": {"this_property": ["Our DFT code, r²SCAN single point with density of states (32 atoms, 112 k-points, 672-point k-mesh for the density of states, spin-polarised): 13 min on 16 vCPUs (AMD EPYC)."]}}